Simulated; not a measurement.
{"formula": "Sc6NiSb2", "space_group": "P-62m", "property": "Mössbauer parameters", "of": {"nucleus": "121Sb"}, "method": {"name": "r²SCAN", "program": "dft", "known_error": "In our tests its isomer shifts missed 16 measured ones by 0.5 mm/s on average, and its quadrupole couplings missed 83 measured ones of various elements, three of them Sb's, by 10% in the median."}, "notes": ["The parameters are for atoms at rest. Velocities are for the γ ray of 37.13 keV. The coupling is eQVzz, for the ground level's tabulated quadrupole moment Q of −543 mb (Stone, IAEA, INDC(NDS)-0833, 2021).", "The hyperfine field rests on the calculated magnetic order, leaves out its orbital and dipolar parts, and isn't given as a value. At Sb in Pd₂MnSb it was 15% too large (Phys. Rev. C 13, OSTI 7362589).", "The isomer shift is against InSb, from the density at the nucleus by a straight line that is fitted to the measured shifts of 16 sites. In our tests that line put InSb itself at +0.47 mm/s, and not at zero. How well it ranks similar crystals hasn't been tested.", "Spin–orbit coupling is left out, which can move the gradients at and beside Sb. In our tests it moved some heavy elements' by next to nothing, and Bi's in Bi₂Se₃ by over half.", "The gradients are those of the magnetic state, whose order, uneven filling of the orbitals or slight distortion can give a site a gradient or an asymmetry that the structure's symmetry forbids.", "The remaining notes are on the crystal's structure and ground state.", "r²SCAN can give a metal moments that are too large, or that the real one lacks, and can choose the wrong order."], "structure": {"cell": {"a": 7.696, "c": 3.855}, "sites": [["Sc", "3f", 0.3977, 0, 0], ["Sc", "3g", 0.7641, 0, 0.5], ["Ni", "1a", 0, 0, 0], ["Sb", "2d", "1/3", "2/3", 0.5]], "relaxed_in": "r²SCAN", "starting_structure": "a calculated one from the Open Quantum Materials Database"}, "values": {"sites": {"Sb": {"isomer_shift_mm_per_s": 1.82, "quadrupole_coupling_mm_per_s": 0.78, "Vzz_1e21_V_per_m2": -1.78, "asymmetry": 0, "Vzz_axis": "along c", "contact_hyperfine_field_T": null}}}, "ground_state": {"method": "r²SCAN", "program": "dft", "energy_above_hull_meV_per_atom": 9, "magnetic_order": "ferromagnetic"}, "notes_on_the_results": {"notes": ["At Sb the calculation gives a contact hyperfine field of −2.1 T, counted as positive along the crystal's net spin moment.", "By Löwdin's projections, Sb's valence shell holds 1.57 s and 4.13 p electrons, of which the p orbital along the axis of Vzz holds 1.37 electrons, and the two across it 1.38 each on average. These counts move charge from anions to cations, so they compare only between sites with like neighbours, and to about 0.03 electron. In our tests an imbalance of under 0.2 electron followed the gradient poorly. In a few test crystals an s electron was worth about −19 mm/s of shift, and a p electron +1."]}, "run_times": {"this_property": ["r²SCAN single point with electric field gradients, 2 runs (9 atoms, spin-polarised): 55 s (1,377 k-points) and 97 s (2,541 k-points) on 16 vCPUs (AMD EPYC).", "r²SCAN single point (9 atoms, 624 k-points, spin-polarised): 2.6 min on 4 vCPUs (AMD EPYC).", "Together these used 51 vCPU-minutes."]}}